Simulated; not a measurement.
{"formula": "Pb2SnCl8", "space_group": "C2/m", "property": "relaxed structure and formation energy", "method": {"name": "r²SCAN+rVV10", "program": "dft"}, "notes": ["The values with spin–orbit coupling rest on a further run, with no atom moved. All the others leave it out. In our tests on four compounds of Pb, formation energies lay 0.12 eV per atom below measured enthalpies on average without the coupling, and 0.03 below with it.", "The hull is built from a list of measured and predicted phases of these elements, in the same method. Most of those were relaxed by a learned potential and then loosely by DFT, which in a few left the potential's cell as it was.", "Without spin–orbit coupling, which lowers free atoms of Tl, Pb, Bi and Po, the cohesive energy is too high.", "A label such as Cl1 counts that element's sites, in the structure's order.", "The formation energy is relative to fcc Pb, grey Sn and Cl₂ molecules.", "Our list of phases has no other structure of this formula, so none was compared.", "Without spin–orbit coupling, the gap in r²SCAN+rVV10 of a halide of Tl or Pb is typically about 10% too narrow.", "With spin–orbit coupling a gap in r²SCAN+rVV10 is usually too narrow, so it needn't be nearer the real one than the gap without."], "values": {"formation_energy_eV_per_atom": -1.304, "energy_above_hull_meV_per_atom": 32, "cohesive_energy_eV_per_atom": 3.14, "band_gap_eV": 2.75, "gap_is_direct": true, "least_direct_gap_eV": 2.75, "density_g_per_cm3": 4.44, "volume_Å3_per_atom": 27.77, "magnetic_order": "none", "formation_energy_with_spin_orbit_eV_per_atom": -1.244, "band_gap_with_spin_orbit_eV": 2.65, "least_direct_gap_with_spin_orbit_eV": 2.65, "dimensions_of_bonding": 3, "is_polar": false, "nearest_neighbours_Å": {"Sn–Cl": 2.37, "Pb–Cl": 2.72}, "neighbours": {"Pb": "8 Cl at 2.72 to 3.33 Å [PbCl₈ triangular dodecahedron]", "Sn": "6 Cl (2 at 2.37 and 4 at 2.49 Å) [SnCl₆ octahedron, angles 86 to 94°]", "Cl1": "1 Sn at 2.37 Å and 1 Pb at 3.06 Å (Sn–Cl–Pb 154°)", "Cl2": "3 Pb (1 at 2.72, 1 at 3.00 and 1 at 3.03 Å)", "Cl3": "1 Sn at 2.49 Å and 2 Pb at 2.91 and 3.33 Å"}, "lowest_mixture_of_other_formulas": [{"formula": "PbCl2", "space_group": "Pnma", "share_of_atoms": 0.545, "formation_energy_eV_per_atom": -1.464, "structure_is_from": "the Materials Project"}, {"formula": "SnCl4", "space_group": "P2_1/c", "share_of_atoms": 0.455, "formation_energy_eV_per_atom": -1.183, "structure_is_from": "the Materials Project"}], "energy_above_that_mixture_meV_per_atom": 32}, "structure": {"cell": {"a": 12.024, "b": 9.133, "c": 5.9, "beta": 109.42}, "sites": [["Pb", "4i", 0.3527, 0, 0.6506], ["Sn", "2a", 0, 0, 0], ["Cl", "4i", 0.1179, 0, 0.7483], ["Cl", "4i", 0.4076, 0, 0.1904], ["Cl", "8j", 0.1363, 0.1866, 0.255]], "relaxed_in": "r²SCAN+rVV10", "before_relaxation": {"source": "a calculated one from the Alexandria database", "space_group": "C2/m", "cell": {"a": 12.236, "b": 9.206, "c": 6.272, "beta": 110.52}, "sites": [["Pb", "4i", 0.3469, 0, 0.5853], ["Sn", "2a", 0, 0, 0], ["Cl", "4i", 0.1151, 0, 0.7618], ["Cl", "4i", 0.4127, 0, 0.2087], ["Cl", "8j", 0.1376, 0.1881, 0.2511]]}}, "notes_on_the_results": {"notes": ["DFT reaches this structure both by itself and after a learned potential has taken the relaxation's first steps. No distortion of lower symmetry was looked for, except any that an order of spins or orbitals brings, so the crystal may be unstable against one.", "Through its 8 Cl, Pb shares edges with 4 Pb and 1 Sn, and corners with 2 Pb and 3 Sn. Through its 6 Cl, Sn shares edges with 2 Pb, and corners with 6 Pb.", "The crystal's strongest bonds, judged by their lengths, formed layers before its relaxation, and now form a three-dimensional network. A bond that joins them, Pb–Cl, has shortened from 3.39 to 3.06 Å.", "No moments survive from a start with parallel spins.", "The band gap is direct, at a point near k = (0.03, 0.55, 0.48). Here k is in the reciprocal axes of the conventional cell."], "on_the_method": {"known_error": "On compounds with a large volume per atom in our tests, it missed measured formation enthalpies by 0.06 eV per atom and volumes by 1.7% on average. Its competing phases and elements may have used any of our builds. Put on one zero, their energies agreed within 0.13 meV per atom in nine of ten, but about one magnetic run in fifty ended in another state."}}, "run_times": {"relaxation_and_ground_state": ["The learned potential PET-MAD, first guess at the structure, which DFT may not use (11 atoms): 10 s on 4 vCPUs (AMD EPYC).", "r²SCAN+rVV10 single point, 3 runs (11 atoms): from 8 s (24 k-points) to 21 s (30 k-points, spin-polarised) on 4 vCPUs (Intel Xeon), summing to 50 s.", "r²SCAN+rVV10 relaxation, 3 runs (11 atoms): from 15 s (32 k-points, 11 steps) to 19 s (24 k-points, 9 steps) on 16 vCPUs (Intel Xeon), summing to 49 s.", "r²SCAN+rVV10 relaxation (11 atoms, 24 k-points, 2 steps): 14 s on 4 vCPUs (Intel Xeon).", "r²SCAN+rVV10 single point with band energies, 3 runs (11 atoms, 32 k-points): from 7 s (bands at 44 k-points) to 16 s (bands at 89 k-points) on 16 vCPUs (Intel Xeon), summing to 30 s.", "r²SCAN+rVV10+SOC single point with band energies, 2 runs (11 atoms, 24 k-points): 13 s (with a search for the band edges over many further k-points) and 16 s (bands at 13 k-points) on 16 vCPUs (Intel Xeon).", "Together these used 34 vCPU-minutes."]}}